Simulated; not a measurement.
{"formula": "CoInCr4Se8", "space_group": "F-43m", "property": "lattice thermal conductivity", "of": {"temperature_K": 600}, "method": {"name": "the phonons' Boltzmann equation with three-phonon, four-phonon and isotope scattering but none by electrons or spins, and wave-like tunnelling between branches, on forces from r²SCAN", "program": "The DFT code, phono3py 4.13 and FourPhonon 1.3, with our own scripts for the force constants", "known_error": "In our test on six metals, against the lattice's part in published calculations that have the electrons' scattering, three came within 15% and three were about 2 to 4 times too high, and four carbides and nitrides that we checked for their high values were 4 to 9 times too high."}, "notes": ["The crystal is taken as perfectly ordered, and any mixing of its elements on one kind of site, as in a solid solution, would usually lower the conductivity, and greatly if their masses differ widely.", "The conductivity is a mean over directions, for the perfect lattice as it is at 0 K, whether or not that survives to this temperature.", "The force constants were fitted to the forces in 56 randomly displaced supercells, without the long-range forces of Born charges, which need a gap.", "The forces are those of the ferrimagnetic state that was calculated, at 0 K. Heat that the spins carry is left out, and so is their scattering of phonons. That scattering would lower the lattice's part, above all where the spins are disordered.", "In r²SCAN the crystal has no gap, or one of under 0.1 eV. Heat that electrons carry, which is most of a good metal's, is left out, and so is their scattering of phonons. In our test, InAs, InSb and black phosphorus, whose calculated gaps are under 0.1 eV, came within 13% of their measured conductivities. Cu, TiC and θ-TaN came within 15% of the lattice's part in published calculations that have that scattering, but W was 4 times as high. Al was about 2 to 3.5 times as high as published even without it. TiN, HfN, TaC and NbC, which were checked for their high values, were 4 to 9 times as high as published lattice parts.", "The strongest bonds set the cubic forces' share, which says little of a loosely held atom.", "The carriers' medians are weighted by the heat that each mode carries, and that of the free path needn't be the product of the other two. These medians follow whichever modes still carry the heat, so more scattering can raise them.", "Branches are counted from the lowest at each wavevector.", "The phonons' mesh has 729 wavevectors, and a listed mode's share of the heat is that of all its equivalent wavevectors together. The modes nearest Γ also stand for the longer waves that the mesh misses, so their shares, and those of the lowest frequencies, depend on the mesh. The four-phonon rates are sampled at random, so the lifetime and share of a mode that is scattered mostly that way can be far off.", "Tunnelling between branches is in the conductivity, and is left out of the shares of the heat and of the medians.", "An element's sites are numbered in the order in which the structure lists them.", "The heat capacity and the diffusivity too are the vibrations' alone.", "The supercells' electrons are smeared by 0.2 eV, which weakens any anomaly that comes from the Fermi surface.", "Wavevectors q are in the reciprocal axes of the conventional cell.", "The remaining notes are on the crystal's structure and ground state.", "Without a U, r²SCAN can turn an insulating sulfide or selenide with moments into a metal, as r²SCAN did GaV₄S₈ in our tests, though most such metals had no gap in HSE06 either.", "r²SCAN can give a metal moments that are too large, or that the real one lacks, and can choose the wrong order."], "caution": "Some of these results are doubtful; see the notes after them.", "values": {"conductivity_W_per_m_K": 1.1, "isotopically_pure_conductivity_W_per_m_K": 1.1, "conductivity_in_100_nm_grains_W_per_m_K": 0.95, "frequency_below_which_heat_is_carried_in_100_nm_grains_cm-1": {"50%": 49, "90%": 137}, "percent_of_heat_by_the_lowest_three_branches_in_100_nm_grains": 67, "lattice_thermal_diffusivity_mm2_per_s": 0.59, "isochoric_heat_capacity_MJ_per_m3_K": 1.89, "heat_carriers": {"median_free_path_nm": 14, "median_speed_km_per_s": 2.2, "median_lifetime_ps": 4.3, "percent_of_heat_capacity_that_carries_half_the_heat": 0.58}, "frequency_below_which_heat_is_carried_cm-1": {"50%": 41, "90%": 127}, "percent_of_heat_by_frequency_cm-1": {"0 to 20": 12, "20 to 40": 37, "40 to 60": 21, "60 to 80": 6, "80 to 100": 8, "100 to 120": 5, "120 to 140": 5, "140 to 160": 2, "160 to 180": 0, "over 180": 5}, "percent_of_heat_by_branch": {"1": 16, "2": 24, "3": 32, "4": 1, "5": 3, "6": 1, "7 to 42": 22}, "modes_that_carry_the_most_heat": [{"branch": 3, "at": "q = (1/9, 1/9, 1/9)", "equivalent_wavevectors": 8, "frequency_cm-1": 28, "speed_km_per_s": 4.5, "lifetime_ps": 22, "percent_of_heat": 14.1}, {"branch": 3, "at": "q = (1/3, 1/9, 1/9)", "equivalent_wavevectors": 24, "frequency_cm-1": 49, "speed_km_per_s": 4.0, "lifetime_ps": 4.3, "percent_of_heat": 4.7}, {"branch": 3, "at": "q = (2/9, 0, 0)", "equivalent_wavevectors": 6, "frequency_cm-1": 29, "speed_km_per_s": 4.1, "lifetime_ps": 11, "percent_of_heat": 3.9}, {"branch": 3, "at": "q = (2/9, 2/9, 0)", "equivalent_wavevectors": 12, "frequency_cm-1": 43, "speed_km_per_s": 4.1, "lifetime_ps": 5.8, "percent_of_heat": 3.5}, {"branch": 2, "at": "q = (2/9, 2/9, 0)", "equivalent_wavevectors": 12, "frequency_cm-1": 25, "speed_km_per_s": 2.5, "lifetime_ps": 14, "percent_of_heat": 3.4}, {"branch": 1, "at": "q = (2/9, 0, 0)", "equivalent_wavevectors": 6, "frequency_cm-1": 18, "speed_km_per_s": 2.5, "lifetime_ps": 21, "percent_of_heat": 2.9}, {"branch": 2, "at": "q = (2/9, 0, 0)", "equivalent_wavevectors": 6, "frequency_cm-1": 18, "speed_km_per_s": 2.5, "lifetime_ps": 21, "percent_of_heat": 2.9}, {"branch": 2, "at": "q = (1/3, 1/9, 1/9)", "equivalent_wavevectors": 24, "frequency_cm-1": 27, "speed_km_per_s": 2.2, "lifetime_ps": 8.7, "percent_of_heat": 2.8}], "heat_capacity_weighted_anharmonic_linewidth_percent_of_frequency": 3.9, "cubic_forces_at_classical_thermal_displacements_percent_of_harmonic": 27, "four_phonon_percent_of_heat_carrying_phonons_scattering": 16, "tunnelling_percent_of_conductivity": 23}, "structure": {"cell": {"a": 10.653}, "sites": [["Co", "4a", 0, 0, 0], ["In", "4c", 0.25, 0.25, 0.25], ["Cr", "16e", 0.6288, 0.6288, 0.6288], ["Se", "16e", 0.3894, 0.3894, 0.3894], ["Se", "16e", 0.8677, 0.8677, 0.8677]], "relaxed_in": "r²SCAN", "starting_structure": "a calculated one, made by putting other elements into a structure from the Materials Project or the Crystallography Open Database and relaxing it with the learned potential PET-OMat"}, "ground_state": {"method": "r²SCAN", "program": "dft", "energy_above_hull_meV_per_atom": 6, "magnetic_order": "ferrimagnetic"}, "notes_on_the_results": {"notes": ["The conductivity would be 16% higher without four-phonon scattering, and unchanged in the relaxation-time approximation.", "Our own correction for the longest sound waves, which phono3py's mesh samples poorly, gives 11% of the conductivity.", "The grains' walls are taken to scatter every phonon. The conductivity in grains includes 0.26 W/(m K) of tunnelling, which was calculated again with the walls' scattering added to the modes' widths.", "Tunnelling isn't calculated again for the mean values without four-phonon scattering and with one isotope of each element, but is held at 0.26 W/(m K).", "By the fitted force constants, the lowest optical mode at Γ is 76 cm⁻¹, with 49% of its kinetic energy on Se (26% on Se2 and 24% on Se1), 33% on In and 12% on Cr; and the lowest mode of the waves that double the cell, at L, is 45 cm⁻¹, moving the atoms mostly across the wavevector, with 65% of its kinetic energy on Se (33% on Se2 and 32% on Se1) and 22% on Cr. A mode can be low because its atoms are heavy, so these shares needn't show which atom is held most loosely.", "The fitted force constants give no imaginary phonon.", "Its harmonic spectrum, by frozen waves, isn't settled, since shifts of the atoms by about 0.003 Å changed the energy or the moments by more than harmonic forces allow. So its stability isn't known, and the same may have spoilt the numbers here.", "The remaining notes are on the crystal's structure and ground state.", "The ground state's Fermi level lies about 0.6 eV above a gap of about 0.3 eV, with 1 electron between them for every 14 atoms."]}, "run_times": {"this_property": ["Drawing of randomly displaced supercells: 1 s on 4 vCPUs (AMD EPYC).", "r²SCAN single point, 60 runs (spin-polarised): from 2.2 min (42 atoms, 24 k-points) to 8.9 min (70 atoms, 16 k-points) on 16 vCPUs, summing to 4.6 h.", "phono3py and FourPhonon, phonon Boltzmann transport with three-phonon scattering and randomly sampled four-phonon processes, after a fit of force constants to given forces (14 atoms, 729 three-phonon q-points): 79 s on 16 vCPUs (AMD EPYC).", "Together these used 74 vCPU-hours."]}}